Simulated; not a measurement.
{"formula": "Li2MgPaTe4", "space_group": "P2/m", "property": "magnetic ground state among collinear orders", "method": {"name": "r²SCAN+rVV10", "program": "dft", "known_error": "On compounds of Ce, Yb and the actinides in our tests, it told rightly whether a magnet has a net moment or is an antiferromagnet in 29 of 41, and gave moments to 30 of 43 that have no magnetic order. Its competing phases and elements may have used any of our builds. Put on one zero, their energies agreed within 0.13 meV per atom in nine of ten, but about one magnetic run in fifty ended in another state."}, "notes": ["The moments are spins alone, and a site's is that within a sphere whose radius is about 0.4 of its atom's shortest bond.", "The values with spin–orbit coupling rest on a further run, with no atom moved and the spins started along c. All the others leave it out.", "Few compounds of Pa have been made, so a missing competing phase is likelier than usual.", "A partly filled 5f shell has several states in r²SCAN, and a calculation can end in one that is up to 0.1 eV per atom above the lowest, with another gap and another ranking of the magnetic orders. In our tests, r²SCAN's volumes for metals with moments on uranium, plutonium or americium ran from 6% too small to 15% too large.", "The ground state's two gaps alone don't show whether spin–orbit coupling has inverted the bands."], "caution": "Some of these results are doubtful; see the notes after them.", "structure": {"cell": {"a": 7.374, "b": 4.243, "c": 7.424, "beta": 108.93}, "sites": [["Li", "1a", 0, 0, 0], ["Li", "1e", 0.5, 0.5, 0], ["Mg", "1f", 0, 0.5, 0.5], ["Pa", "1g", 0.5, 0, 0.5], ["Te", "2m", 0.2401, 0, 0.7444], ["Te", "2n", 0.2426, 0.5, 0.2394]], "relaxed_in": "r²SCAN+rVV10", "starting_structure": "a calculated one from the Alexandria database"}, "values": {"magnetic_order": "antiferromagnetic", "kind_of_order_is_decided_in_this_method": false, "net_moment_μB_per_formula_unit": 0.0, "site_moments_μB": {"Pa": [0.87, -0.87]}, "with_spin_orbit": {"sizes_of_spin_moments_μB": {"Pa": 0.8}}, "without_it_on_the_same_k_points": {"sizes_of_spin_moments_μB": {"Pa": 0.87}}}, "ground_state": {"method": "r²SCAN+rVV10", "program": "dft", "energy_above_hull_meV_per_atom": 24}, "notes_on_the_results": {"notes": ["By their coarse meshes of k-points, the list's energies can be several meV off.", "The moments on protactinium are the spins alone, without the orbital moment, which opposes the spin and is usually as large or larger. The real moments on protactinium, and their order, may be quite different, and in many such metals they vanish.", "The magnetic order is undecided, since the lowest states are too close to rank with confidence. One of them has a net moment of 1.0 μB per formula unit, and the values are for another. Spins are parallel out to 4.24 Å, and opposed in all of the Pa–Pa pairs at 7.37 Å and in none at 7.42 Å. The spins form alternating (100) layers, 7.0 Å apart.", "This is the lowest state found from 13 collinear starts. The list's distances and energies, per Pa, are from rougher runs with fewer k-points, on the structure relaxed from parallel spins. With the full k-points, and relaxed only where that promised a gain, this state lies 1.2 meV per Pa below parallel spins. Relaxing this order promised next to no gain, so its structure is the one to which the parallel start relaxed. The order that is lowest in the list ends 0.1 meV per Pa above this one. The list leaves out further states, from 0.0 up.", "In r²SCAN+rVV10, a gap as narrow as this crystal's is often half the real one, or less."]}}